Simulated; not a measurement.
{"formula": "Ba2RhSbO6", "space_group": "Fm-3m", "property": "orbital make-up of the electronic states", "method": {"name": "r²SCAN, with Löwdin's projections of the states", "program": "our DFT code", "known_error": "In our tests on 61 crystals, our DFT code and VASP agreed within 0.05 eV on a centre and 1 point on a share nine times in ten, but another choice of orbitals often changes a share by 10 to 60% of itself, and typically moves a centre by 0.1 eV, or by 0.3 for an early metal's d and 0.7 for a metal's p."}, "notes": ["Our DFT code projects the states on free atoms' orbitals, made orthogonal by Löwdin's method, and our own script averages over energy, so counts and shares are approximate.", "A shell's centre is the mean energy of the middle 80% of its filled states, over all its element's atoms, and its marks are the means around their 10% and 90% points. Its count includes its share of the bonds, so a formally empty shell has one too.", "What a shell has below the lowest energy that is counted, as in the 2s bands of N, O and F, is left out, so its count can be short.", "Energies are from the Fermi level, and states are counted down to −12 eV, or −17 for Ba 5p and Sb 5s. A shell may have gaps between its marks, so its centre is a mean and needn't be a level. Weight in a distant band can pull a mark far out, and the centre too.", "Densities of states are of both spins, and are converged to about 5%, except beside narrow peaks and in dips. Those at the Fermi level are averaged over about 0.1 eV, so beside a steep edge they take in its tail.", "The rest of the states lies in shells that aren't named, such as most elements' outer s, or in no orbital, as between the atoms. Most metals' empty p shells aren't projected on, so their neighbours' counts and shares take in part of that weight.", "The empty d shell of Ba is projected on for the shares, and not for the counts.", "The d shell of Ba is wide enough to take in part of the neighbours' states, so its weight at the Fermi level can be too high.", "These states are calculated without spin–orbit coupling, which would split Ba 5p and Sb 5p."], "caution": "The crystal's structure or ground state is in some doubt; see the notes after the results.", "structure": {"cell": {"a": 8.129}, "sites": [["Ba", "8c", 0.25, 0.25, 0.25], ["Rh", "4a", 0, 0, 0], ["Sb", "4b", 0.5, 0.5, 0.5], ["O", "24e", 0.2558, 0, 0]], "relaxed_in": "r²SCAN", "starting_structure": "a calculated one from the Alexandria database"}, "values": {"filled_shells": {"Ba 5p": {"electrons_per_atom": 5.9, "centre_eV": -11.21, "lower_mark_eV": -11.5, "upper_mark_eV": -9.7}, "Rh 4d": {"electrons_per_atom": 7.3, "centre_eV": -2.4, "lower_mark_eV": -5.6, "upper_mark_eV": -0.2}, "Sb 5s": {"electrons_per_atom": 0.6, "centre_eV": -9.3, "lower_mark_eV": -9.6, "upper_mark_eV": -8.4}, "Sb 5p": {"electrons_per_atom": 1.1, "centre_eV": -5.99, "lower_mark_eV": -7.2, "upper_mark_eV": -3.2}, "O 2p": {"electrons_per_atom": 5.2, "centre_eV": -3.24, "lower_mark_eV": -6.7, "upper_mark_eV": -1.2}}, "states_at_the_fermi_level_per_eV_per_atom": null, "mean_states_per_eV_per_atom_in_ranges_from_the_fermi_level": {"−1.5 to 0 eV": 0.46, "−0.3 to 0 eV": 0.66, "0 to 0.3 eV": 0.055, "0 to 1.5 eV": 0.095}, "shares_at_the_fermi_level_percent": {"Rh 4d": 53, "O 2p": 42, "Ba 5d": 1, "Sb 5s": 1, "the rest": 2}, "states_at_the_fermi_level_per_eV_per_atom_of_its_element": null}, "ground_state": {"method": "r²SCAN", "program": "our DFT code", "energy_above_hull_meV_per_atom": 31, "magnetic_order": "none"}, "notes_on_the_results": {"notes": ["No value is given for the states at the Fermi level, since the states vary too steeply with energy there for an average to describe them.", "Within 1.5 eV of the Fermi level the density of states, per eV and atom and averaged over about 0.1 eV, is highest (0.92) at −0.45 eV. It stays above half of that from −0.72 to −0.03 eV. Unaveraged, it is under 0.002, as in a gap or a very light band, from about −1.25 to −0.95 eV.", "The remaining notes are on the crystal's structure and ground state.", "The ground state's bands, in r²SCAN, touch or overlap only slightly, and that functional can close a real gap."]}, "run_times": {"this_property": ["Our DFT code, r²SCAN single point with density of states, 2 runs (10 atoms, 8×8×8 k-mesh, 14×14×14 k-mesh for the density of states): 22 to 26 s each on 4 vCPUs (AMD EPYC).", "Of these, the runs added for the analysis of the shells (methods run: r²SCAN) used 1.7 vCPU-minutes.", "Of these, the runs added for the analysis of the Fermi level (methods run: r²SCAN) used 88 vCPU-seconds.", "A calculation may also rest on runs that weren't added for it."]}}